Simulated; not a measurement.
{"formula": "Sr4BiSbO", "space_group": "I4mm", "property": "Seebeck coefficient against doping and temperature", "of": {"carriers": "electrons"}, "method": {"name": "Boltzmann equation at a constant relaxation time, on r²SCAN's bands with spin–orbit coupling and without rVV10", "program": "The DFT code and BoltzTraP2 26.3.1", "known_error": "In our tests on 18 doped crystals with gaps under 1 eV in r²SCAN, it missed 76 measured coefficients by 24 μV/K in the median, and nine in ten by under 100. Our checks add no k-points between the lines that a note describes, so a value can occasionally be off by several times what they show, above all where many bands cross near an edge, as in a supercell."}, "notes": ["Each mass is that of one parabolic band with as many electrons and the same conductivity or Seebeck coefficient.", "The values without an axis are for grains of all orientations side by side.", "While one sign of carrier conducts, the coefficient depends on how the relaxation time changes with energy, and not on its length. The second set of values has scattering in proportion to the density of states, which in doped crystals missed measurements by more, nearly always falling short, and sometimes had the wrong sign.", "Doping only moves the Fermi level in the static crystal's bands, which is crude at 10²¹ per cm³. Phonon drag and polarons are left out, and whether the crystal can be so doped or so heated isn't calculated.", "The remaining notes are on the crystal's structure and ground state.", "Without spin–orbit coupling, the gap in r²SCAN+rVV10 of a compound of Pb, Bi or Po can be far wider than the real one, as it is in PbTe and Bi₂Te₃.", "With spin–orbit coupling a gap in r²SCAN+rVV10 is usually too narrow, so it needn't be nearer the real one than the gap without."], "caution": "Some of these results are doubtful; see the notes after them.", "values": {"net_doping_per_cm3": [1e+18, 1e+19, 1e+20, 1e+21], "seebeck_coefficient_microvolt_per_K": {"300 K": [-339, -158, -52, null], "600 K": [-440, -249, -104, null], "900 K": [-502, -317, -156, null]}, "seebeck_coefficient_with_scattering_by_density_of_states_microvolt_per_K": {"300 K": [-286, -110, -16, null], "600 K": [-374, -184, -40, null], "900 K": [-426, -236, -69, null]}, "seebeck_coefficient_by_axis_microvolt_per_K": {"a": {"300 K": [-338, -157, -51, null], "600 K": [-438, -248, -104, null], "900 K": [-500, -316, -156, null]}, "c": {"300 K": [-349, -168, -56, null], "600 K": [-451, -259, -105, null], "900 K": [-510, -322, -154, null]}}, "conductivity_over_relaxation_time_1e18_per_ohm_m_s": {"300 K": [0.11, 1.0, 7.6, null], "600 K": [0.092, 0.89, 7.3, null], "900 K": [0.081, 0.78, 6.7, null]}, "conductivity_over_relaxation_time_by_axis_1e18_per_ohm_m_s": {"a": {"300 K": [0.14, 1.4, 10, null], "600 K": [0.12, 1.2, 9.6, null], "900 K": [0.11, 1.0, 8.9, null]}, "c": {"300 K": [0.031, 0.3, 2.7, null], "600 K": [0.029, 0.29, 2.6, null], "900 K": [0.026, 0.26, 2.3, null]}}, "undoped_seebeck_coefficient_microvolt_per_K": {"600 K": -157, "900 K": -125}, "undoped_seebeck_coefficient_with_scattering_by_density_of_states_microvolt_per_K": {"600 K": -495, "900 K": -356}, "undoped_seebeck_coefficient_by_axis_microvolt_per_K": {"a": {"600 K": -135, "900 K": -114}, "c": {"600 K": -390, "900 K": -225}}, "undoped_conductivity_over_relaxation_time_1e18_per_ohm_m_s": {"600 K": 0.0003, "900 K": 0.012}, "undoped_conductivity_over_relaxation_time_by_axis_1e18_per_ohm_m_s": {"a": {"600 K": 0.00041, "900 K": 0.017}, "c": {"600 K": 7.9e-05, "900 K": 0.0036}}, "undoped_carriers_of_each_sign_per_cm3": {"600 K": 2000000000000000.0, "900 K": 9.4e+16}, "fermi_level_above_the_conduction_band_bottom_eV": {"300 K": [-0.04, 0.04, 0.21, null], "600 K": [-0.13, 0.0, 0.19, null], "900 K": [-0.26, -0.08, 0.16, null]}, "conductivity_mass_in_electron_masses": {"300 K": [0.27, 0.28, 0.37, null], "600 K": [0.31, 0.32, 0.39, null], "900 K": [0.35, 0.36, 0.42, null]}, "seebeck_mass_in_electron_masses": {"300 K": [0.3, 0.31, 0.38, null], "600 K": [0.33, 0.34, 0.41, null], "900 K": [0.38, 0.39, 0.46, null]}, "highest_power_factor_over_relaxation_time_1e10_W_per_m_K2_s": {"300 K": 3.2, "600 K": 12, "900 K": 25}, "doping_at_that_power_factor_per_cm3": {"300 K": 7e+20, "600 K": 7e+20, "900 K": 9e+20}, "seebeck_coefficient_at_that_power_factor_microvolt_per_K": {"300 K": -31, "600 K": -60, "900 K": -82}, "with_a_coefficient_of_at_least_100_microvolt_per_K": {"highest_power_factor_over_relaxation_time_1e10_W_per_m_K2_s": {"300 K": 2.6, "600 K": 8.0, "900 K": 22}, "doping_at_that_power_factor_per_cm3": {"300 K": 1e+19, "600 K": 1e+20, "900 K": 4e+20}, "seebeck_coefficient_at_that_power_factor_microvolt_per_K": {"300 K": -136, "600 K": -101, "900 K": -100}}, "gap_of_these_bands_eV": 0.96}, "structure": {"cell": {"a": 4.967, "c": 17.503}, "sites": [["Sr", "2a", 0, 0, 0], ["Sr", "2a", 0, 0, 0.3391], ["Sr", "4b", 0, 0.5, 0.1612], ["Bi", "2a", 0, 0, 0.8021], ["Sb", "2a", 0, 0, 0.5263], ["O", "2a", 0, 0, 0.1493]], "relaxed_in": "r²SCAN+rVV10", "starting_structure": "a calculated one, made by putting other elements into a structure from the Materials Project or the Crystallography Open Database and relaxing it with the learned potential PET-OMat"}, "ground_state": {"method": "r²SCAN+rVV10", "program": "dft", "energy_above_hull_meV_per_atom": 0, "magnetic_order": "none"}, "notes_on_the_results": {"notes": ["The bands have a gap of 0.96 eV, against a gap of 1.33 eV without spin–orbit coupling.", "Within 0.3 eV of their bottom, the conduction bands have minima at the zone-boundary point k = (0, 0, 1) (one valley). Here k is in the reciprocal axes of the conventional cell. Valleys with a barrier of under 15 meV between them count as one. Where two bands cross, the interpolation can make the crossing look like a valley.", "The sums count the calculated bands' states within 1.2 eV of the band edges, with BoltzTraP2's limit on the Fermi function's argument (fd._FD_XMAX) set to 60. For the second set, our script finds the mean squared velocity at each energy in bins of 0.005 meV, on up to eight randomly shifted k-meshes.", "BoltzTraP2 interpolated the bands from 189 k-points that symmetry leaves distinct, and misses further points near the edges by about 1 meV. The crystal's lattice planes lie up to 8.8 Å apart, so each k-point near a band edge was put on a line of 12 across the zone, at right angles to those planes. As a check, the sums were repeated with lines of half as many, and with a Fourier series that is smoother from one line to the next, each time with other random shifts. That changes the given tables of Seebeck coefficients and conductivities by 2% or less, with a coefficient's size taken as at least 86 μV/K and at most 500.", "The undoped values hang on the gap, and the coefficient above all on the assumption that electrons and holes have the same relaxation time. At 600 and 900 K they hold only for a perfect crystal, since a real one's defects can outnumber so few carriers. At 300 K so few carriers cross the gap that they aren't given.", "A null Seebeck coefficient at one doping is where the Fermi level would lie over 0.5 eV beyond the gap, which wasn't calculated.", "The highest power factor is sought among the dopings of 10¹⁷ to 10²¹ per cm³ that give the coefficient the carriers' own sign, and leave the Fermi level within 0.5 eV of the gap. At 300, 600 and 900 K it is still rising at one of those limits. At 300, 600 and 900 K its coefficient is under 100 μV/K in size, so the carriers' own conduction of heat would leave a poor thermoelectric."]}, "run_times": {"this_property": ["r²SCAN single point, 2 runs (7 atoms): 8 s (75 k-points) and 18 s (243 k-points) on 4 vCPUs (AMD EPYC).", "r²SCAN single point with band energies, 4 runs (7 atoms, 75 k-points): from 7 s (bands at 6 k-points) to 19 s (bands at 50 k-points) on 4 vCPUs, summing to 55 s.", "r²SCAN+SOC single point with band energies, 3 runs (7 atoms, 75 k-points): from 16 s (bands at 30 k-points) to 27 s (bands at 43 k-points) on 16 vCPUs (Intel Xeon), summing to 64 s.", "r²SCAN+SOC single point with band energies (7 atoms, 75 k-points, bands at 102 k-points): 4.4 min on 4 vCPUs (Intel Xeon).", "BoltzTraP2, band interpolation and Boltzmann transport, 3 runs (7 atoms, 18 bands): from 15 s to 16 s (both of those: 189 irreducible k-points) on 4 vCPUs (AMD EPYC), summing to 47 s.", "BoltzTraP2, band interpolation and search for valleys (7 atoms, 18 bands, 93 irreducible k-points): 2 s on 4 vCPUs (AMD EPYC).", "Together these used 43 vCPU-minutes."]}}